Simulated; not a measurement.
{"formula": "Cr4AlB6", "space_group": "Cmmm", "property": "surface energy and work function", "of": {"face": "(0 1 0)", "termination": "half a plane of Al, with Cr at 1.62 Å beneath it as cut"}, "method": {"name": "r²SCAN on a slab", "program": "dft", "known_error": "In our r²SCAN tests on four faces of Fe and Ni, work functions were 0.25 to 1.0 eV too low, and Fe's mean surface energy matched measurement; other magnets' are untested."}, "notes": ["Those differ slightly, which adds to the error of any difference between the runs, and can by itself fail a check.", "The slab was started in the crystal's magnetic order, and no other was tried at the face.", "The surface stress is rough: in our test on one face of a metal, it went from 0.8 to 1.9 N/m with the mesh and the thickness.", "The moments are sizes, for each element's outermost atoms, however deep those lie. Each is within a sphere whose radius is about 0.4 of its atom's shortest bond, so a change in that bond at the face changes the value by that alone.", "The cut leaves half of one plane on each side, and a face that ends in a whole plane can have very different values.", "The cut breaks 45.3 Cr–Al (2.65 Å) and 11.3 Al–B (2.22 Å) bonds per nm², for the two new faces together.", "The slab is bare and stoichiometric. A learned potential (PET-OMat) chose its cut and starting positions, from which r²SCAN relaxed it. A reconstruction may have been missed, and no other thickness was tried.", "The remaining notes are on the crystal's structure and ground state.", "r²SCAN can give a metal moments that are too large, or that the real one lacks, and can choose the wrong order."], "values": {"surface_energy_J_per_m2": 2.54, "work_function_eV": 3.96, "tensile_surface_stress_averaged_over_directions_N_per_m": 1.4, "outer_atoms_move_out_from_slab_middle_A": {"Al": -0.05}, "moment_within_spheres_of_topmost_atoms_μB": {"Cr": 1.23}, "their_moment_within_spheres_in_the_crystal_μB": {"Cr": 0.43}}, "structure": {"cell": {"a": 2.949, "b": 21.139, "c": 2.996}, "sites": [["Cr", "4i", 0, 0.0764, 0], ["Cr", "4i", 0, 0.3123, 0], ["Al", "2c", 0.5, 0, 0.5], ["B", "4j", 0, 0.1484, 0.5], ["B", "4j", 0, 0.2298, 0.5], ["B", "4j", 0, 0.3951, 0.5]], "relaxed_in": "r²SCAN", "starting_structure": "a calculated one from the Materials Cloud three-dimensional crystals database, as copied in the data set Massive Atomic Diversity", "slab": {"atoms": 22, "thickness_A": 10.6, "surface_cell": {"a": 3.0, "b": 5.9, "gamma": 90.0}}}, "ground_state": {"method": "r²SCAN", "program": "dft", "energy_above_hull_meV_per_atom": 0, "magnetic_order": "ferrimagnetic"}, "notes_on_the_results": {"notes": ["Another cut of this face gives 2.35 J/m², as the mean of its two sides."]}, "run_times": {"this_property": ["The learned potential PET-OMat, first guess at the structure, which DFT may not use (11 atoms): 10 s on 4 vCPUs (Intel Xeon).", "The learned potential PET-OMat, screening and relaxations of candidate slabs, 4 runs: from 26 s (at most 96 atoms, 1 face) to 2.5 min (at most 96 atoms, 14 faces) on 16 vCPUs (Intel Xeon), summing to 4.2 min.", "r²SCAN relaxation in a fixed cell, with its SCF unconverged (66 atoms, 39 k-points, spin-polarised, cell with vacuum): 19 min on 16 vCPUs (AMD EPYC).", "r²SCAN relaxation in a fixed cell, unfinished (66 atoms, 39 k-points, spin-polarised, cell with vacuum): 5.0 h on 32 vCPUs (AMD EPYC).", "r²SCAN relaxation in a fixed cell, 4 runs (spin-polarised, cell with vacuum): from 20 s (11 atoms, 169 k-points, 5 steps) to 2.4 min (44 atoms, 52 k-points, 7 steps) on 16 vCPUs (AMD EPYC), summing to 5.5 min.", "r²SCAN single point, 7 runs (spin-polarised): from 19 s (11 atoms, 361 k-points, cell with vacuum) to 3.2 min (44 atoms, 114 k-points, cell with vacuum) on 16 vCPUs (AMD EPYC), summing to 9.2 min.", "r²SCAN relaxation in a fixed cell (44 atoms, 52 k-points, spin-polarised, cell with vacuum, 5 steps): 18 min on 16 vCPUs (AMD EPYC).", "r²SCAN single point (44 atoms, 114 k-points, spin-polarised, cell with vacuum): 6.2 min on 16 vCPUs (AMD EPYC).", "Together these used 177 vCPU-hours.", "These runs were for 6 cuts of its faces together."]}}